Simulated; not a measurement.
{"formula": "FrIF2", "space_group": "R-3m", "property": "spin–orbit splittings at the band edges", "method": {"name": "r²SCAN with spin–orbit coupling", "program": "dft", "known_error": "In our tests on 11 semiconductors with no atom heavier than tellurium, r²SCAN's split-off energies were typically 5% under the measured ones (in Carrier and Wei, arXiv:cond-mat/0403409), while its gaps are usually too narrow, and its spin splittings have had only one test against measurement (Sakano et al., arXiv:1205.3005)."}, "notes": ["The bands, and so the gap, were made self-consistent with spin–orbit coupling, with no atom moved.", "The crystal has an inversion, which with time reversal keeps every level twofold, so no band's spins are split.", "Coordinates of k are in the reciprocal axes of the conventional cell.", "The remaining notes are on the crystal's structure and ground state.", "Nearly all the compounds of Fr from which the hull is built are copies of like elements' compounds, so a missing competing phase is likelier than usual.", "The gap of a halide in r²SCAN is typically 25 to 35% too narrow, by our tests.", "With spin–orbit coupling a gap in r²SCAN is usually too narrow, so it needn't be nearer the real one than the gap without."], "values": {"r²SCAN_gap_without_the_coupling_eV": 3.02, "r²SCAN_gap_with_the_coupling_eV": 2.75, "valence_top_at": "Γ", "conduction_bottom_at": "zone-boundary point k = (0, 0, 1.5)", "valence_spin_splitting_meV": 0, "valence_spin_splitting_coefficient_α_eV_Å": 0, "conduction_spin_splitting_meV": 0, "conduction_spin_splitting_coefficient_α_eV_Å": 0}, "structure": {"cell": {"a": 5.124, "c": 18.383}, "sites": [["Fr", "3a", 0, 0, 0], ["I", "3b", 0, 0, 0.5], ["F", "6c", 0, 0, 0.3856]], "relaxed_in": "r²SCAN", "starting_structure": "a guess, made by putting other elements into another crystal's structure, with its cell estimated from like compounds, by learned potentials and a fit to DFT's volumes"}, "ground_state": {"method": "r²SCAN", "program": "dft", "energy_above_hull_meV_per_atom": 0, "magnetic_order": "none"}, "notes_on_the_results": {"notes": ["Without the coupling, neither edge is a threefold level that lies clear of the other bands, so no split-off energy is given."]}, "run_times": {"this_property": ["r²SCAN+SOC single point with band energies (4 atoms, 108 k-points, with a search for the band edges over many further k-points): 21 s on 16 vCPUs (Intel Xeon)."]}}